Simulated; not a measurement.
{"formula": "Na3FeF6", "space_group": "P2_1/c", "property": "band gap", "method": {"name": "HSE06, without phonons or spin–orbit coupling", "program": "dft", "known_error": "In our tests on 44 magnetic insulators of 3d metals, HSE06 missed the measured gap, mostly an edge of absorption, by 0.7 eV on average, and was usually too wide."}, "notes": ["Excitations within a partly filled d shell can absorb light far below this gap.", "Coordinates of k are in the reciprocal axes of the conventional cell.", "The remaining notes are on the crystal's structure and ground state.", "r²SCAN+U can choose the wrong magnetic order, or give one to a crystal that really has none."], "caution": "The crystal's structure or ground state is in some doubt; see the notes after the results.", "values": {"band_gap_eV": 5.39, "gap_type": "direct", "valence_top_at": "zone-boundary point k = (0, 0, 0.5)", "conduction_bottom_at": "zone-boundary point k = (0, 0, 0.5)", "least_direct_gap_eV": 5.39, "sizes_of_the_largest_moments_within_atomic_spheres_μB": {"Fe": 4.12}}, "structure": {"cell": {"a": 5.453, "b": 5.727, "c": 9.543, "beta": 124.14}, "sites": [["Na", "2a", 0, 0, 0], ["Na", "4e", 0.2237, 0.0622, 0.7437], ["Fe", "2d", 0.5, 0, 0.5], ["F", "4e", 0.1565, 0.1786, 0.4459], ["F", "4e", 0.2562, 0.7193, 0.4252], ["F", "4e", 0.3945, 0.0589, 0.2717]], "relaxed_in": "r²SCAN+U (U = 2.5 eV on Fe)", "starting_structure": "a measured one from the Crystallography Open Database"}, "ground_state": {"method": "r²SCAN+U", "program": "dft", "energy_above_hull_meV_per_atom": 0, "band_gap_eV": 4.04, "magnetic_order": "antiferromagnetic", "kind_of_order_is_decided_in_this_method": false}, "notes_on_the_results": {"notes": ["The remaining notes are on the crystal's structure and ground state.", "The crystal's relaxation began in space group P2_1 with 20 atoms in the primitive cell, and ended within 0.03 Å of the higher symmetry of space group P2_1/c.", "The magnetic order is undecided, since the lowest states are too close to rank with confidence."]}, "run_times": {"this_property": ["HSE06 single point with band energies (20 atoms, 24 k-points, bands at 4 k-points, spin-polarised): 58 s on 16 vCPUs (AMD EPYC)."]}}